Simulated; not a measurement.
{"formula": "CaY2O4", "space_group": "Cmcm", "property": "point defect", "of": {"defect": "Li on Ca's site"}, "method": {"name": "DD-RSH-CAM supercell at one k-point, with the atoms held where r²SCAN left them after a search in PBEsol, and corrected for its size", "program": "VASP 6.6.1, with our DFT code for the band gap and the permittivities, and pydefect 0.10.1 for the correction", "known_error": "Four deep acceptors' levels were 0.4 to 1.2 eV deeper than measured."}, "notes": ["Charges from +3 to −1 were calculated, in a supercell of 70 atoms whose images lie 9.9 Å apart. There, at one mean-value k-point, away from Γ, VASP relaxed 15 defect structures with PBEsol, and then, with r²SCAN, the best at each charge that the defect held. A relaxation stops, often at its first step in the second functional, once it is predicted to gain under 4 meV more in the first or 8 meV in the second, and that gain is counted. One that runs out of steps may have up to 50 meV left. The size correction (after Kumagai and Oba) uses a static permittivity of 17 to 45 by axis.", "This Li has no valence electron left to give once the defect's charge is −1, so at +1 the further holes are on the host's atoms. Only the nearest neighbours are listed, so longer bonds may be left out.", "In our tests on nine oxides of Zn, Cd or main-group metals, DD-RSH-CAM's gap was always wider than the measured one, by 0.7 eV on average. So this gap may be too wide, and levels may lie nearer one edge or both than is given.", "The remaining notes are on the crystal's structure and ground state.", "The gap in r²SCAN is typically 20 to 30% too narrow, by our tests."], "caution": "Some of these results are doubtful; see the notes after them.", "values": {"host_band_gap_eV": 6.18, "stable_charges": [1, -1], "further_charges_may_be_stable": true, "transition_levels": [{"charges": "+1/-1", "above_valence_band_eV": 1.71, "below_conduction_band_eV": 4.47}]}, "structure": {"cell": {"a": 3.299, "b": 10.991, "c": 10.884}, "sites": [["Ca", "4c", 0, 0.1122, 0.25], ["Y", "8f", 0, 0.3677, 0.0745], ["O", "4a", 0, 0, 0], ["O", "4c", 0, 0.4673, 0.25], ["O", "8f", 0, 0.2673, 0.6133]], "relaxed_in": "r²SCAN", "starting_structure": "a calculated one from the Materials Project"}, "ground_state": {"method": "r²SCAN", "program": "our DFT code", "energy_above_hull_meV_per_atom": 74, "magnetic_order": "none"}, "notes_on_the_results": {"notes": ["VASP then ran DD-RSH-CAM on three of the defect's structures and on the perfect cell, with the atoms held. Those are the states that were stable in r²SCAN or might become so, and the hybrid hasn't tested any other charge. The valence-band top is the perfect cell's highest level, moved by r²SCAN's step from its k-point to the true top, and the gap of 6.2 eV is DD-RSH-CAM's by our DFT code. DD-RSH-CAM's share of exact exchange falls from 100% at short range to 26% at long range, which is the inverse of the crystal's electronic permittivity, and is half way between at 0.3 Å.", "As the Fermi level rises through the gap, the defect's charge goes from +1 to −1. (+1/−1) lies 1.71 eV above the valence-band top and 4.47 eV below the conduction-band bottom. It takes more than one electron at once, but there the charge 0 lies 0.05 eV higher, so near that a negative U isn't shown.", "Counting from the valence-band top, the study from r²SCAN's energies, in HSE06's gap of 4.7 eV, has (+1/0) unsettled at 0.57 eV; (0/−1) at 0.86 eV. That puts (0/−1) 3.86 eV below HSE06's conduction-band bottom. That study's energy at a charge of 0 isn't plain r²SCAN's, whose self-interaction tends to spread a carrier. The trapped hole's energy is taken from its orbital, as calculated in the same structure without that carrier.", "At a charge of −1, it has 5 O at 1.97 to 2.78 Å, where Ca had 6 O at 2.29 to 2.59 Å (of which 2 O are now 3.37 Å away), and lies 0.8 Å off the site. At a charge of +1, it has 6 O at 2.01 to 2.62 Å, where Ca had 6 O at 2.29 to 2.59 Å, and 2 O atoms have moved 0.9 Å off their sites, and two O have formed a bond of 1.52 Å.", "At a charge of +1, DD-RSH-CAM leaves a force of 1.2 eV/Å, net of any in the perfect cell, on an atom, so that state might gain up to some tenths of an eV by relaxing. With self-interaction taken out, the study in r²SCAN traps a hole 0.86 eV from the valence-band top, at a charge of 0. Methods can differ by half an eV or more on such a carrier, even on one structure.", "The remaining notes are on the crystal's structure and ground state.", "Another structure of this formula, one from the Materials Project in space group Fd-3m, lies 17 meV per atom below the crystal."]}, "run_times": {"this_property": ["Our DFT code, r²SCAN DFPT permittivity and Born charges with their ground state (14 atoms, 81 k-points, further k-points of its own for the field's response): 12 s on 16 vCPUs (AMD EPYC).", "Our DFT code, RPA@r²SCAN dielectric matrix at one q-point with its ground state (14 atoms, 5 k-points, 823 empty bands, 150 eV screening cutoff): 19 s on 16 vCPUs (Intel Xeon).", "Our DFT code, DD-RSH-CAM single point (14 atoms, 24 k-points): 35 s on 16 vCPUs (Intel Xeon).", "Our DFT code, r²SCAN single point (14 atoms, 81 k-points): 7 s on 4 vCPUs (AMD EPYC).", "Our DFT code, HSE06 single point (14 atoms, 24 k-points): 10 s on 16 vCPUs (AMD EPYC).", "Our DFT code, r²SCAN single point with band energies (14 atoms, 96 k-points, bands at 4 k-points): 7 s on 4 vCPUs (AMD EPYC).", "Our DFT code, r²SCAN DFPT Γ-point phonons, permittivity and Born charges with their ground state (14 atoms, 81 k-points, further k-points of its own for the field's response): 35 s on 16 vCPUs (AMD EPYC).", "pydefect, finite-size charge corrections, 30 runs: 2 to 4 s each on 4 vCPUs (AMD EPYC), summing to 76 s.", "Its runs, timed or not, include those on the perfect crystal, and the semilocal search for the defect's structures."]}}